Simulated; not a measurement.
{"formula": "CuAlSiSe4", "space_group": "I-4", "property": "orbital make-up of the electronic states", "method": {"name": "r²SCAN, with Löwdin's projections of the states", "program": "our DFT code", "known_error": "In our tests on 61 crystals, our DFT code and VASP agreed within 0.05 eV on a centre and 1 point on a share nine times in ten, but another choice of orbitals often changes a share by 10 to 60% of itself, and typically moves a centre by 0.1 eV, or by 0.3 for an early metal's d and 0.7 for a metal's p."}, "notes": ["Our DFT code projects the states on free atoms' orbitals, made orthogonal by Löwdin's method, and our own script averages over energy, so counts and shares are approximate.", "A shell's centre is the mean energy of the middle 80% of its filled states, over all its element's atoms, and its marks are the means around their 10% and 90% points. Its count includes its share of the bonds, so a formally empty shell has one too.", "Energies are from the valence-band top, and states are counted down to −12 eV, or −17 for Al 3p, Si 3p and Se 4p. A shell may have gaps between its marks, so its centre is a mean and needn't be a level. Weight in a distant band can pull a mark far out, and the centre too.", "The shares of the highest filled and the lowest empty state are means over any states that are degenerate with them. Those within 0.3 eV can differ, since a flatter band nearby can outweigh that state.", "These states are calculated without spin–orbit coupling, which would split Se 4p.", "The remaining notes are on the crystal's structure and ground state.", "r²SCAN puts Cu's and Ag's filled d levels too high, so such a compound's gap is typically 0.6 to 1.1 eV too narrow, and can close."], "caution": "Some of these results are doubtful; see the notes after them.", "structure": {"cell": {"a": 5.627, "c": 10.281}, "sites": [["Cu", "2a", 0, 0, 0], ["Al", "2b", 0, 0, 0.5], ["Si", "2c", 0, 0.5, 0.25], ["Se", "8g", 0.2443, 0.2537, 0.367]], "relaxed_in": "r²SCAN", "starting_structure": "a calculated one, made by putting other elements into a structure from the Materials Project or the Crystallography Open Database and relaxing it with the learned potential PET-OMat"}, "values": {"filled_shells": {"Cu 3d": {"electrons_per_atom": 9.8, "centre_eV": -1.17, "lower_mark_eV": -2.8, "upper_mark_eV": -0.2}, "Al 3p": {"electrons_per_atom": 1.7, "centre_eV": null, "lower_mark_eV": null, "upper_mark_eV": -1.7}, "Si 3p": {"electrons_per_atom": 2.3, "centre_eV": null, "lower_mark_eV": null, "upper_mark_eV": -2.5}, "Se 4p": {"electrons_per_atom": 4.6, "centre_eV": -3.07, "lower_mark_eV": -5.9, "upper_mark_eV": -0.7}}, "shares_within_0.3_eV_of_the_valence_band_top_percent": {"Cu 3d": 48, "Se 4p": 46, "Al 3p": 1, "Si 3p": 1, "the rest": 4}, "shares_within_0.3_eV_of_the_conduction_band_bottom_percent": {"Se 4p": 35, "Al 3p": 14, "Si 3p": 7, "Cu 3d": 2, "the rest": 42}, "shares_of_the_highest_filled_state_percent": {"Se 4p": 56, "Cu 3d": 40, "Al 3p": 1, "the rest": 3}, "shares_of_the_lowest_empty_state_percent": {"Se 4p": 35, "Al 3p": 14, "Si 3p": 7, "Cu 3d": 3, "the rest": 40}}, "ground_state": {"method": "r²SCAN", "program": "our DFT code", "energy_above_hull_meV_per_atom": 9, "magnetic_order": "none"}, "notes_on_the_results": {"notes": ["Part of Al 3p lies far down, among the s bands, which pull its lower mark down to −13.7 eV, and can pull its centre too, which comes out at −6.24 eV, so neither is given as a value.", "Part of Si 3p lies far down, among the s bands, which pull its lower mark down to −13.4 eV, and can pull its centre too, which comes out at −6.18 eV, so neither is given as a value.", "The rest of the states lies in shells that aren't named, such as most elements' outer s, or in no orbital, as between the atoms. At the conduction-band bottom it is so large that the named shells are a poor description. Most metals' empty p shells aren't projected on, so their neighbours' counts and shares take in part of that weight."]}, "run_times": {"this_property": ["Our DFT code, r²SCAN single point with density of states (7 atoms, 5×5×5 k-mesh, 11×11×11 k-mesh for the density of states): 16 s on 16 vCPUs (AMD EPYC)."]}}